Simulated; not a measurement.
{"formula": "C9H10AsNO4", "space_group": "P-1", "property": "effective masses", "method": {"name": "r²SCAN+rVV10 without spin–orbit coupling or phonons, as the bare bands' conductivity masses, averaged over each edge's carriers at 300 K", "program": "The DFT code and BoltzTraP2 26.3.1"}, "notes": ["A carrier's mass is the harmonic mean over directions.", "The distance to the next band is the least at one k-point, among the states within 0.1 eV of the edge.", "A density-of-states mass gives the effective density of states at 300 K, and can lie under the conductivity mass where a band isn't parabolic.", "Values are capped at 50 mₑ. A heavier mass is only rough, and the interpolation's noise can make it far too light.", "Coordinates of k are in the reciprocal axes of the conventional cell.", "The remaining notes are on the crystal's structure and ground state.", "In a crystal of molecules, the gap in r²SCAN+rVV10 was typically 35 to 45% narrower than by G₀W₀ in our tests."], "structure": {"cell": {"a": 7.976, "b": 8.021, "c": 8.256, "alpha": 96.97, "beta": 100.37, "gamma": 108.9}, "sites": [["C", "2i", 0.0108, 0.1678, 0.3573], ["C", "2i", 0.0293, 0.0011, 0.744], ["C", "2i", 0.0971, 0.8239, 0.0742], ["C", "2i", 0.1166, 0.794, 0.5648], ["C", "2i", 0.2029, 0.1302, 0.7648], ["C", "2i", 0.2727, 0.8397, 0.0318], ["C", "2i", 0.2878, 0.9235, 0.586], ["C", "2i", 0.2926, 0.709, 0.93], ["C", "2i", 0.3289, 0.0908, 0.6853], ["H", "2i", 0.0823, 0.6643, 0.4857], ["H", "2i", 0.1355, 0.4615, 0.1611], ["H", "2i", 0.1797, 0.585, 0.8735], ["H", "2i", 0.2323, 0.0685, 0.2255], ["H", "2i", 0.2359, 0.2615, 0.8391], ["H", "2i", 0.3866, 0.8916, 0.5259], ["H", "2i", 0.3871, 0.9629, 0.0894], ["H", "2i", 0.4122, 0.5676, 0.6213], ["H", "2i", 0.423, 0.7218, 0.9011], ["H", "2i", 0.461, 0.1948, 0.7016], ["As", "2i", 0.2345, 0.3604, 0.3872], ["O", "2i", 0.0457, 0.3064, 0.9849], ["O", "2i", 0.1993, 0.5231, 0.2788], ["O", "2i", 0.2856, 0.4698, 0.5905], ["O", "2i", 0.3956, 0.2912, 0.3336], ["N", "2i", 0.107, 0.9682, 0.1857]], "relaxed_in": "r²SCAN+rVV10", "starting_structure": "a measured one from the Crystallography Open Database"}, "values": {"electron_mass_mₑ": 4.2, "electron_masses_by_direction_mₑ": {"at 15° from [011]": 2.1, "at 7° from [1−11]": 6.7, "at 3° from [110]": 11}, "electron_density_of_states_mass_mₑ": 5.0, "effective_density_of_conduction_states_at_300_K_per_cm3": 2.8e+20, "conduction_bottom_at": "zone-boundary point k = (0, 0.5, −0.5)", "distance_to_the_next_conduction_band_eV": 0.09, "hole_mass_mₑ": 17, "hole_masses_by_direction_mₑ": {"at 8° from c": 6.8, "along b": "over 50", "at 2° from the normal to the bc plane": "over 50"}, "hole_density_of_states_mass_mₑ": 14, "effective_density_of_valence_states_at_300_K_per_cm3": 1.4e+21, "valence_top_at": "zone-boundary point k = (−0.5, 0.5, 0.5)", "distance_to_the_next_valence_band_eV": 0.03}, "ground_state": {"method": "r²SCAN+rVV10", "program": "dft", "energy_above_hull_meV_per_atom": 225, "magnetic_order": "none"}, "notes_on_the_results": {"notes": ["Holes, whose edge lies at the zone-boundary point k = (−0.5, 0.5, 0.5): 6.81 mₑ at 8° from c, 50 along b and 170 at 2° from the normal to the bc plane, with a harmonic mean of 17.4. Their density-of-states mass, with all bands and valleys, is 14.3 mₑ. At the edge's own wavevector, the next band lies 0.31 eV lower. Among the states within 0.1 eV of the edge, that vertical distance falls to about 0.03 eV.", "The remaining notes are on the crystal's structure and ground state.", "Its volume ends 8% smaller than in the measured structure from which it began. The calculation leaves out thermal and zero-point expansion."], "on_the_method": {"known_error": "We have no test on crystals of molecules or on bands as narrow as its electrons' and holes', whose masses depend strongly on the functional, and whose real carriers often hop as small polarons."}}, "run_times": {"this_property": ["r²SCAN+rVV10 single point with band energies, 5 runs (50 atoms, 3×3×3 k-mesh): from 12 s (bands at 61 k-points) to 81 s (bands at 320 k-points) on 16 vCPUs, summing to 3.8 min.", "BoltzTraP2, band interpolation and Boltzmann transport (50 atoms, 4 bands, 412 irreducible k-points): 6 s on 4 vCPUs (AMD EPYC).", "Together these used 61 vCPU-minutes."]}}